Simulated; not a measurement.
{"formula": "WCl3", "space_group": "P1", "property": "relaxed structure and formation energy", "method": {"name": "r²SCAN+U+rVV10 (U = 3 eV on W)", "program": "dft", "known_error": "On oxides and halides with a U in our tests, it missed measured formation enthalpies by 0.03 eV per atom and volumes by 2% on average. Its competing phases and elements may have used any of our builds. Put on one zero, their energies agreed within 0.13 meV per atom in nine of ten, but about one magnetic run in fifty ended in another state."}, "notes": ["A learned potential took the relaxation's first steps, and DFT finished it. No distortion of lower symmetry was looked for, except any that an order of spins or orbitals brings, so the crystal may be unstable against one.", "The values with spin–orbit coupling rest on a further run, with no atom moved and the spins started along c. All the others leave it out.", "The hull is built from a list of measured and predicted phases of these elements, in the same method. Most of those were relaxed by a learned potential and then loosely by DFT, which in a few left the potential's cell as it was.", "The energies of the metals with a U, and of O₂, F₂ and Cl₂, each have a shift that is fitted to measured formation enthalpies.", "A label such as W1 counts that element's sites, in the structure's order.", "The formation energy is relative to W's fitted energy and Cl₂'s fitted energy.", "Another structure of this formula may hold other molecules, as an isomer does, and then isn't a form of the same compound.", "The formation energy isn't corrected for spin–orbit coupling.", "The magnetic orders were compared without spin–orbit coupling, which is strong on W, and can change which is lowest.", "r²SCAN+U+rVV10 can choose the wrong magnetic order, or give one to a crystal that really has none.", "With a U, an order of the d orbitals can distort a crystal far more than it really does."], "caution": "Some of these results are doubtful; see the notes after them.", "values": {"formation_energy_eV_per_atom": -0.832, "energy_above_hull_meV_per_atom": 253, "band_gap_eV": 1.11, "gap_is_direct": true, "least_direct_gap_eV": 1.11, "density_g_per_cm3": 5.18, "volume_Å3_per_atom": 23.25, "magnetic_order": "ferrimagnetic", "kind_of_order_is_decided_in_this_method": true, "net_moment_μB_per_formula_unit": 0.0, "band_gap_with_spin_orbit_eV": 0.92, "dimensions_of_bonding": 0, "is_polar": true, "nearest_neighbours_Å": {"W–Cl": 2.33}, "neighbours": {"W1, W2, W3 and W6": "5 Cl at 2.35 to 2.44 Å and 4 W at 3.05 to 3.15 Å", "W4 and W5": "5 Cl at 2.33 to 2.40 Å and 4 W at 3.07 to 3.15 Å [WCl₅ square pyramid]", "Cl1, Cl7, Cl8, Cl10, Cl12 and Cl18": "1 W at 2.33 to 2.36 Å", "Cl2, Cl3, Cl4, Cl5, Cl6, Cl9, Cl11, Cl13, Cl14, Cl15, Cl16 and Cl17": "2 W at 2.39 to 2.44 Å (78 to 82° apart)"}, "lowest_mixture_of_other_formulas": [{"formula": "WCl4", "space_group": "P2/c", "share_of_atoms": 0.938, "formation_energy_eV_per_atom": -1.006, "structure_is_by_analogy": true}, {"formula": "W", "share_of_atoms": 0.062}], "energy_above_that_mixture_meV_per_atom": 111}, "structure": {"cell": {"a": 8.559, "b": 9.115, "c": 9.139, "alpha": 110.78, "beta": 108.31, "gamma": 107.91}, "sites": [["W", "1a", 0, 0, 0], ["W", "1a", 0.0461, 0.7204, 0.5332], ["W", "1a", 0.1936, 0.7728, 0.9102], ["W", "1a", 0.2856, 0.0974, 0.8578], ["W", "1a", 0.7646, 0.6262, 0.6714], ["W", "1a", 0.8642, 0.9548, 0.6257], ["Cl", "1a", 0.0667, 0.5657, 0.2779], ["Cl", "1a", 0.1312, 0.2196, 0.7077], ["Cl", "1a", 0.1881, 0.9204, 0.1853], ["Cl", "1a", 0.2296, 0.6006, 0.6622], ["Cl", "1a", 0.2783, 0.2735, 0.1198], ["Cl", "1a", 0.3324, 0.9644, 0.6084], ["Cl", "1a", 0.3673, 0.668, 0.0606], ["Cl", "1a", 0.4924, 0.3725, 0.5699], ["Cl", "1a", 0.4927, 0.0208, 0.0249], ["Cl", "1a", 0.5586, 0.3517, 0.9633], ["Cl", "1a", 0.5611, 0.7057, 0.5048], ["Cl", "1a", 0.6929, 0.0627, 0.4768], ["Cl", "1a", 0.7134, 0.755, 0.9189], ["Cl", "1a", 0.7667, 0.4461, 0.4079], ["Cl", "1a", 0.8212, 0.123, 0.8693], ["Cl", "1a", 0.864, 0.8038, 0.3484], ["Cl", "1a", 0.9234, 0.5072, 0.8225], ["Cl", "1a", 0.9761, 0.1508, 0.2535]], "relaxed_in": "r²SCAN+U+rVV10 (U = 3 eV on W)", "before_relaxation": {"source": "a calculated one from the Materials Project", "space_group": "R-3", "cell": {"a": 15.155, "c": 8.873}, "sites": [["W", "18f", 0.0124, 0.1122, 0.1386], ["Cl", "18f", 0.0145, 0.1327, 0.6794], ["Cl", "18f", 0.0269, 0.2506, 0.2902], ["Cl", "18f", 0.0861, 0.566, 0.6682]]}}, "notes_on_the_results": {"notes": ["Some of its opposed spins lie within one molecule or ion, so they may only be paired there, with no long-range order.", "The crystal's relaxation began in space group R-3 with 24 atoms in the primitive cell, and didn't keep that symmetry.", "Through its 5 Cl, each W shares corners with 4 W (W–Cl–W 78 to 82°).", "The strongest bonds, judged by their lengths, form separate W₆Cl₁₈ groups, and the shortest contact between those is Cl–Cl at 3.50 Å.", "The crystal lies 253 meV per atom above another structure of this formula, in space group R-3. That structure has a formation energy of −1.085 eV per atom and 24.0 Å³ per atom, and is listed with 8 atoms in its primitive cell. On its own mesh of k-points, that structure's gap is 4.2 eV in r²SCAN+U+rVV10 (a full calculation may find another magnetic order, and a gap that differs by about 1 eV).", "The lowest calculated mixture of competing phases rests on the fitted energy of W, with which that metal's compounds are usually off by 0.1 eV for each of its atoms, and seldom by over 0.3. Alloys and other metal-rich compounds of W are left out in r²SCAN+U+rVV10, and one of them might lower the mixture.", "Its opposed W moments are equal, as in an antiferromagnet, and it counts as ferrimagnetic only because no symmetry relates their sites.", "Occupations of the d shells' natural orbitals, out of 1 for each spin, with U = 3 eV on W: W2, majority 0.95, 0.83, 0.72, 0.44, 0.35 and minority 0.36, 0.32, 0.25, 0.20, 0.13; W1, majority 0.96, 0.86, 0.71, 0.44, 0.35 and minority 0.36, 0.31, 0.23, 0.19, 0.13; W4, majority 0.96, 0.74, 0.45, 0.37, 0.27 and minority 0.57, 0.41, 0.35, 0.21, 0.16; W5, majority 0.96, 0.74, 0.45, 0.37, 0.26 and minority 0.57, 0.41, 0.35, 0.22, 0.17. Other sites are left out.", "The electrons with a U may settle in several states, and this is the lowest that a search found in this cell. The orbitals with a U have less symmetry than the starting structure, and the atoms were free to follow.", "The band gap is direct, at the zone-boundary point k = (0.5, 0, −0.5). Both edges of the gap belong to the spin of the positive moments. Here k is in the reciprocal axes of the conventional cell.", "The gap in r²SCAN+U+rVV10 may be too narrow, but a U on Mo or W can also open a gap in a crystal that is really a metal.", "A U works against bonds between atoms of Mo or W, and favours moments in their place: in our tests with r²SCAN, it removed the pairs of MoO₂'s measured structure, and took the real La₂Mo₂O₇ from 9 to 67 meV per atom above the hull. Here such atoms have moments and lie near enough to bond, so those moments, the structure and any gap may be false, and the crystal may seem more stable than it is."]}, "run_times": {"relaxation_and_ground_state": ["The learned potential PET-MAD, first guess at the structure, which DFT may not use (24 atoms): 16 s on 4 vCPUs (AMD EPYC).", "r²SCAN+U+rVV10 single point, 96 runs: from 10 s (24 atoms, 3×3×3 k-mesh, spin-polarised) to 1.9 min (48 atoms, 32 k-points, spin-polarised, light settings) on 16 vCPUs (AMD EPYC), summing to 50 min.", "r²SCAN+U+rVV10 search for the lowest filling of the orbitals, 4 runs (24 atoms, 4 k-points, spin-polarised, light settings): 2.1 to 19 min each on 4 vCPUs (AMD EPYC), summing to 38 min.", "r²SCAN+U+rVV10 search for the lowest filling of the orbitals, 5 runs (24 atoms, 8 k-points, spin-polarised, light settings): 43 s to 8.7 min each on 16 vCPUs (AMD EPYC), summing to 19 min.", "r²SCAN+U+rVV10 relaxation, 31 runs: from 20 s (24 atoms, 32 k-points, spin-polarised, 2 steps) to 6.4 min (24 atoms, 80 k-points, spin-polarised, 17 steps) on 16 vCPUs (AMD EPYC), summing to 51 min.", "r²SCAN+U+rVV10 single point (24 atoms, 32 k-points, light settings): 38 s on 4 vCPUs (AMD EPYC).", "r²SCAN+U+rVV10 single point, 20 runs (spin-polarised): from 41 s (48 atoms, 16 k-points, light settings) to 15 min (24 atoms, 3×3×3 k-mesh) on 16 vCPUs (AMD EPYC), summing to 60 min.", "r²SCAN+U+rVV10 single point with band energies, 4 runs (24 atoms, spin-polarised): from 30 s (18 k-points, bands at 18 k-points) to 2.2 min (80 k-points, bands at 96 k-points) on 16 vCPUs (AMD EPYC), summing to 5.1 min.", "r²SCAN+U+rVV10+SOC single point with band energies, 2 runs (24 atoms, 18 k-points): 70 s (with a search for the band edges over many further k-points) and 78 s (bands at 18 k-points) on 16 vCPUs (AMD EPYC).", "Together these used 53 vCPU-hours."]}}